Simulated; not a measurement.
{"material": "amorphous Si₇₆B₂₄ oxynitride with 40% N", "nominal_atomic_percent": {"B": 9.35, "N": 24.42, "O": 36.62, "Si": 29.61}, "how_its_cells_were_made": "The learned potential PET-MAD-S 1.6 cooled 6 melts of about 100 atoms (starting temperature 4000 to 4500 K) at 110 to 120 K/ps, with its pressure corrected to DFT's, to 45% of their starting temperature, and then to 300 K in a few ps. VASP, in r²SCAN+rVV10 without spin, then relaxed each glass's atoms and volume at 0 K. Springs kept the hot anions from pairing. So fast a quench leaves more disorder than a real glass has, and the composition may really crystallise or unmix.", "caution": "Some of these results are doubtful; see the notes after them.", "cell": "Number 4 of 6. One cell's values scatter about the glass's.", "atoms_in_the_cell": {"B": 9, "N": 25, "O": 38, "Si": 31}, "structure": {"method": "A learned potential's quench, last relaxed in r²SCAN+rVV10 by our DFT code.", "cubic_cell_side_angstrom": 11.204, "positions_angstrom": {"B": [[10.09, 6.22, 1.05], [10.84, 9.71, 3.56], [10.43, 7.39, 2.57], [5.08, 2.2, 1.57], [6.97, 2.23, 8.16], [0.56, 2.85, 1.68], [9.05, 0.46, 3.25], [0.63, 9.62, 0.09], [9.34, 8.28, 7.71]], "N": [[2.28, 5.82, 3.58], [9.89, 10.71, 3.44], [2.69, 3.05, 4.84], [10.79, 8.28, 3.71], [9.24, 7.3, 1.62], [1.5, 3.93, 1.52], [7.24, 5.91, 5.58], [7.45, 1.9, 9.5], [3.15, 7.37, 9.32], [10.43, 3.05, 1.26], [3.22, 4.58, 10.17], [5.83, 1.5, 7.6], [10.18, 8.51, 8.91], [8.29, 1.57, 2.85], [1.61, 4.79, 6.29], [5.92, 7.95, 5.59], [3.89, 8.95, 7.17], [7.93, 7.8, 7.81], [2.19, 6.18, 0.59], [5.9, 4.06, 10.48], [10.34, 4.4, 7.57], [11.17, 6.3, 2.03], [10.15, 2.58, 9.72], [2.87, 0.5, 3.32], [5.16, 2.0, 3.0]], "O": [[10.49, 9.9, 0.08], [4.34, 1.16, 5.39], [9.8, 5.38, 0.02], [7.18, 6.56, 10.04], [1.06, 10.21, 3.48], [9.01, 3.76, 5.25], [3.83, 9.42, 4.49], [0.67, 6.78, 8.03], [4.27, 2.01, 9.78], [0.84, 1.55, 2.09], [5.85, 10.45, 6.02], [8.55, 5.48, 3.32], [8.11, 3.28, 0.56], [2.07, 10.65, 5.93], [8.02, 9.12, 10.3], [3.31, 0.28, 8.05], [5.39, 6.63, 7.78], [6.69, 7.28, 2.97], [1.4, 9.49, 8.11], [1.46, 10.39, 0.95], [6.81, 3.73, 3.91], [10.61, 6.31, 5.65], [9.83, 2.02, 7.19], [4.07, 2.87, 0.96], [7.07, 5.55, 1.17], [3.6, 2.9, 7.42], [7.57, 3.23, 7.41], [9.41, 11.09, 9.21], [10.01, 8.59, 6.54], [0.62, 4.25, 10.22], [1.11, 8.64, 10.48], [4.88, 6.45, 0.08], [8.49, 7.99, 4.64], [5.68, 8.65, 9.23], [8.95, 0.92, 0.3], [6.13, 1.77, 0.79], [1.15, 2.46, 7.63], [6.96, 1.37, 5.06]], "Si": [[6.87, 2.73, 10.86], [3.4, 6.36, 10.6], [9.08, 3.43, 6.81], [0.72, 8.22, 8.89], [4.22, 1.62, 8.22], [2.57, 10.42, 4.43], [4.31, 3.42, 10.6], [1.56, 0.16, 2.25], [10.88, 2.85, 8.18], [8.98, 2.16, 1.35], [10.39, 3.86, 10.91], [9.01, 1.28, 9.9], [6.67, 6.97, 6.84], [7.89, 4.72, 4.59], [6.78, 2.14, 3.65], [2.67, 10.13, 7.39], [2.24, 3.2, 6.64], [7.87, 6.47, 2.19], [7.03, 7.34, 4.54], [4.44, 7.87, 8.44], [1.87, 4.59, 11.18], [3.74, 1.83, 4.04], [10.0, 7.75, 5.16], [1.56, 5.65, 2.09], [6.25, 5.67, 11.0], [0.19, 5.64, 6.95], [2.18, 4.69, 4.68], [4.85, 9.19, 5.79], [7.19, 8.05, 9.39], [5.8, 0.83, 6.04], [9.52, 9.64, 9.99]]}}, "density": {"method": "The volume that VASP's r²SCAN+rVV10 gave after the learned potential's quench.", "known_error": "It was 4% from the measured density (root mean square) in 45 oxide glasses and dense films.", "g_per_cm3": 2.27}, "thermal_conductivity": {"method": "Calculated by the harmonic theory of Allen and Feldman, in r²SCAN+rVV10 without spin, by our plane-wave PAW DFT code. That relaxed the cell's atoms again at its volume, to 0.003 eV/Å, and found its force constants by perturbation theory, at 500 eV and Γ. They were interpolated to 4×4×4 wavevectors, with the long-ranged forces of the Born charges. A mode's diffusivity sums its couplings to the others by the heat flux, and we gave that sum's delta function a Gaussian's standard deviation of 1.7 meV, which is four spacings of the lower half of the modes. The modes have Bose–Einstein statistics, and the structure is frozen at every temperature. Anharmonicity, the long free paths of sound waves, any electrons' heat and a film's interfaces are left out.", "known_error": "It usually reads low, and it failed its check on films. For about 55 bulk oxide glasses at room temperature, it gave a median 0.8 of the measured value, and 0.65 to 1.1 for eight in ten. About a quarter of those were measured as diffusivities, which we multiplied by our own heat capacities. For 19 oxide and nitride films the median was 0.8 too, but that range was 0.5 to 1.6, and it predicted the changes between one laboratory's films no better than assuming none. In–Zn and In–Ga–Zn oxides read 0.45 to 0.75, and no oxide of Hf or Zr could be checked. Other temperatures are nearly unchecked, and the cold values can be much lower still, as Si₃N₄'s was at 100 K.", "cautions": ["Some of these results are doubtful; see the notes after them."], "at_300_k_w_per_m_k": 0.885, "along_x_y_and_z_at_300_k_w_per_m_k": [0.931, 0.835, 0.891], "by_temperature_w_per_m_k": {"100 K": 0.386, "150 K": 0.569, "200 K": 0.704, "250 K": 0.806, "300 K": 0.885, "400 K": 0.997, "500 K": 1.07, "600 K": 1.11}, "notes_on_the_results": {"cautions": ["In this cell, some interpolated modes away from Γ are imaginary, and are left out."]}}, "dielectric_response": {"method": "Perturbation theory in r²SCAN+rVV10 by our DFT code, on a shifted 2×2×2 mesh, with the ions' part from the harmonic modes at Γ. One soft mode can dominate that part in a cell.", "known_error": "These weren't themselves checked against measurements. In 356 oxide cells both constants were a median 2% above those of a method in VASP, whose static constant erred by about 25% against measured oxides. That one was 1.6 to 1.8 times too high for five of nine films with much La or Zr, and only 0.4 to 0.6 of the four highest measured constants, those of Nb₂O₅, SrTa₂O₆, LaLuO₃ and a bismuth borate.", "electronic_dielectric_constant": 2.64, "static_dielectric_constant": 4.92, "mean_born_charges_e": {"B": 2.11, "N": -2.03, "O": -1.73, "Si": 3.14}}, "notes_on_the_results": {"caution": ["In this cell, as last relaxed in r²SCAN+rVV10 by our DFT code, boron has only two neighbours within 2 Å at 1 of 9 sites. The learned potential's fast quench often leaves such atoms, which a real glass needn't have. In r²SCAN+rVV10, cells with them typically have a harmonic mode at 1,800 to 2,100 cm⁻¹, which cells without them lack."]}, "run_times": ["r²SCAN+rVV10 relaxation, perturbation theory with a field and Allen–Feldman sums in our DFT code (103 atoms): 407 s on 16 vCPUs (AMD EPYC)."]}